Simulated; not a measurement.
{"formula": "Cu2GeSe4", "space_group": "I-42m", "property": "plasma frequency and Fermi velocity", "method": {"name": "r²SCAN", "program": "The DFT code and BoltzTraP2 26.3.1", "known_error": "In our tests on 28 metals, its plasma frequencies missed the measured ones by 13% in the median and were mostly too high, most of all in the magnets Fe and FeSn, at 1.7 and 2.6 times the measured."}, "notes": ["BoltzTraP2 interpolated the bands from 153 irreducible k-points. The sums over the Fermi surface are at 300 K, without spin–orbit coupling. The plasma frequency is Drude's, unscreened. All electrons are taken to have one mean free path λ, which isn't calculated. Correlations that make electrons heavier are left out."], "values": {"plasma_frequency_eV": 3.21, "rms_fermi_velocity_1e5_m_per_s": 3.36, "resistivity_times_mean_free_path_1e-16_ohm_m2": 17.5, "lowest_plasma_frequency_eV": 3.2, "highest_plasma_frequency_eV": 3.23, "resistivity_times_mean_free_path_along_best_axis_1e-16_ohm_m2": 17.5, "resistivity_times_mean_free_path_along_worst_axis_1e-16_ohm_m2": 17.5}, "structure": {"cell": {"a": 5.496, "c": 10.462}, "sites": [["Cu", "4d", 0, 0.5, 0.25], ["Ge", "2a", 0, 0, 0], ["Se", "8i", 0.2401, 0.2401, 0.3784]], "relaxed_in": "r²SCAN", "starting_structure": "a calculated one from the Materials Project"}, "ground_state": {"method": "r²SCAN", "program": "dft", "energy_above_hull_meV_per_atom": 67, "magnetic_order": "none"}, "notes_on_the_results": {"notes": ["The plasma frequency is 3.20 eV in the ab plane and 3.23 along c, with a root mean square of 3.21. On their own k-mesh, these sums have 0.79 states per eV and atom at the Fermi level."]}, "run_times": {"this_property": ["r²SCAN single point with band energies, 2 runs (7 atoms, 288 k-points): 17 s (bands at 50 k-points) and 34 s (bands at 153 k-points) on 4 vCPUs (AMD EPYC).", "r²SCAN single point with band energies (7 atoms, 288 k-points, bands at 320 k-points): 20 s on 16 vCPUs (AMD EPYC).", "BoltzTraP2, band interpolation and Boltzmann transport, 2 runs (7 atoms, 4 bands): 4 s (50 irreducible k-points) and 4 s (153 irreducible k-points) on 4 vCPUs (AMD EPYC).", "Together these used 9.3 vCPU-minutes."]}}